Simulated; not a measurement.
{"formula": "Tl2Hg3Te4", "space_group": "C2/c", "property": "relaxed structure and ground state", "method": {"name": "r²SCAN", "program": "VASP 6.6.1", "in_general": "The crystal is relaxed with density functional theory in VASP, a plane-wave PAW code, using r²SCAN, a meta-GGA functional, with spin. DFT starts from a learned potential's guess (PET-MAD or PET-OMat) where that lies near the starting structure, and from the starting structure too where the guess goes far. A few collinear magnetic orders are tried wherever a moment survives, and the relaxation keeps the starting symmetry unless such an order lowers it. All this is at 0 K, for perfectly ordered crystals, without zero-point energy, spin–orbit coupling, a Hubbard U or long-range dispersion forces. VASP gives the energies, forces and stresses, and our own optimiser moves the atoms and the cell, with the stress corrected for the finite cutoff.", "caveats": ["Spin–orbit coupling, which is left out, may narrow this gap. In our tests on 202 insulators with thallium, pooled over methods from PBE and r²SCAN to hybrids and G₀W₀, it took 0.15 eV off the gap in the median, and up to 1.0."]}, "structure": {"cell": {"a": 13.045, "b": 7.418, "c": 14.267, "beta": 117.31}, "sites": [["Tl", "8f", 0.1664, 0.0906, 0.0487], ["Hg", "4e", 0, 0.1384, 0.25], ["Hg", "8f", 0.0545, 0.3756, 0.6509], ["Te", "8f", 0.1013, 0.3609, 0.434], ["Te", "8f", 0.1822, 0.0961, 0.7625]], "relaxed_in": "r²SCAN", "starting_structure": "a measured one from the Crystallography Open Database", "before_relaxation": {"space_group": "C2/c", "cell": {"a": 12.648, "b": 7.357, "c": 13.701, "beta": 117.48}, "sites": [["Tl", "8f", 0.1516, 0.0912, 0.0383], ["Hg", "4e", 0, 0.1381, 0.25], ["Hg", "8f", 0.0692, 0.3858, 0.6519], ["Te", "8f", 0.1053, 0.3702, 0.4337], ["Te", "8f", 0.185, 0.0987, 0.7702]]}}, "values": {"volume_Å3_per_atom": 34.08, "density_g_per_cm3": 8.23, "formation_energy_eV_per_atom": -0.263, "cohesive_energy_eV_per_atom": 1.88, "band_gap_eV": 1.14, "least_direct_gap_eV": 1.14, "magnetic_order": "none"}, "measured": ["Measured at an unlisted temperature: a = 12.648 Å, b = 7.357 Å, c = 13.701 Å and β = 117.48° (Johnsen et al., Chemistry of Materials, 2011; COD 4000819). The relaxed volume is 8.5% larger. In the measured cell, the relaxed fractional coordinates put every atom within 0.20 Å of its measured place."], "notes_on_the_results": {"notes": ["Relaxed Tl₂Hg₃Te₄: space group C2/c, 18 atoms in the primitive cell, 34.08 Å³ per atom, 8.23 g/cm³", "Neighbours: Tl has 4 Te at 3.27 to 3.65 Å and 1 Hg at 3.65 Å [TlTe₄, all to one side, with angles of 66 to 155°; 2 more Te at 4.13 to 4.18 Å]. Hg1 has 4 Te (2 at 2.86 and 2 at 2.88 Å) [HgTe₄ tetrahedron, angles 106 to 115°]. Hg2 has 4 Te (2 at 2.68, 1 at 3.42 and 1 at 3.48 Å, the nearest two 166° apart) and 1 Tl at 3.65 Å [HgTe₄, with angles of 77 to 166°]. Te1 has 3 Hg (1 at 2.68, 1 at 2.86 and 1 at 3.42 Å, the nearest two 94° apart) and 2 Tl at 3.38 and 3.65 Å. Te2 has 3 Hg (1 at 2.68, 1 at 2.88 and 1 at 3.48 Å, the nearest two 99° apart) and 2 Tl at 3.27 and 3.42 Å. The shortest Hg–Hg distance is 3.70 Å and Tl–Tl 3.88 Å.", "DFT ends in this structure both from the starting structure and from a learned potential's guess.", "Formation energy: −0.263 eV per atom, from hcp Tl (space group P6_3/mmc), solid Hg (space group R-3m) and trigonal Te (space group P3_121).", "Magnetism: no moments survive from a start with parallel spins.", "Band gap (r²SCAN): 1.14 eV, direct, at Γ. Spin–orbit coupling, which is left out, may narrow this gap. In our tests on 202 insulators with thallium, pooled over methods from PBE and r²SCAN to hybrids and G₀W₀, it took 0.15 eV off the gap in the median, and up to 1.0."]}, "run_times": {"this_calculation": ["VASP, r²SCAN single point, 2 runs (18 atoms, 15 k-points, spin-polarised, light settings): 4.3 to 4.7 min each on 16 vCPUs (AMD EPYC).", "The learned potential PET-OMat, finite-difference Hessian to precondition DFT's relaxation, 3 runs (18 atoms): 10 to 13 s each on 4 vCPUs (AMD EPYC), summing to 35 s.", "VASP, r²SCAN relaxation, 3 runs (18 atoms): from 14 min (15 k-points, 6 steps) to 33 min (15 k-points, 9 steps) on 16 vCPUs (AMD EPYC), summing to 66 min.", "VASP, r²SCAN single point with band energies (18 atoms, 15 k-points, bands at 59 k-points): 21 min on 16 vCPUs (AMD EPYC).", "Together these used 26 vCPU-hours."]}}